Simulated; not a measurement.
{"formula": "Ta5RhIr4", "space_group": "P4/mmm", "property": "optical response and colour of a metal", "method": {"name": "r²SCAN", "program": "dft", "known_error": "In our tests on 21 metals, its reflectance near 633 nm missed the measured one by 4 percentage points in the median, but by 19 to 28 in copper, TiN and AuAl₂, and in an earlier test by 38 in VN."}, "notes": ["The spectrum is that of independent particles, without local fields or spin–orbit coupling. The free electrons' damping isn't calculated, but taken as 0.1 eV. The transitions between bands are smeared by 0.1 eV, and their lifetimes, which would smooth peaks and dips, are left out.", "A reflectance is a flat surface's at normal incidence, and the colour is that of its mirror reflection in daylight. They and ε are means over polarisations. The film is free-standing and has that mean ε, and the sunlight is AM1.5G. The sphere is far smaller than the wavelength, and a value for a range is a mean over photon energy. The dip is the lowest clear local minimum from 390 to 750 nm, and its place is only rough.", "The lowest plasmon is taken as the first energy at which ε₁ rises through zero with an ε₂ under 2, or under 5 if that zero is sharp. The strongest peak of energy loss can lie far higher. Over 8 eV ε₁ often grazes zero, so the plasmon can be many eV wide, and another zero could have counted. Its energy hasn't been tested against measurement."], "values": {"unscreened_plasma_energy_of_free_electrons_eV": 7.2, "least_unscreened_plasma_energy_over_polarisations_eV": 6.57, "polarisation_of_plasmon_and_onset": "across c", "lowest_plasmon_eV": 14.58, "interband_onset_eV": null, "reflectance_percent": {"450 nm": 56, "550 nm": 51, "633 nm": 43, "650 nm": 42}, "permittivity_at_633_nm": {"ε1": 12, "ε2": 15}, "dip_in_reflectance": {"wavelength_nm": 730, "reflectance_percent": 38}, "interband_ε2": {"0.5 eV": 38, "0.75 eV": 18, "1 eV": 11, "1.25 eV": 6.8, "1.5 eV": 7.6, "2 eV": 15, "3 eV": 26, "5 eV": 14}, "colour_CIELAB": {"L*": 76, "a*": -3, "b*": -6, "C*": 7}, "sunlight_absorbed_by_an_opaque_piece_percent": 39, "daylight_through_a_10_nm_film_percent": 19, "width_of_hyperbolic_range_eV": 0.0, "absorption_of_a_small_sphere_in_water_um2_per_um3": {"400 to 700 nm": 8.8, "700 to 1350 nm": 8.2}, "mean_interband_ε2_from_800_to_2500_nm": 14}, "structure": {"cell": {"a": 2.867, "c": 19.209}, "sites": [["Ta", "1a", 0, 0, 0], ["Ta", "2g", 0, 0, 0.2005], ["Ta", "2g", 0, 0, 0.4005], ["Rh", "1d", 0.5, 0.5, 0.5], ["Ir", "2h", 0.5, 0.5, 0.1], ["Ir", "2h", 0.5, 0.5, 0.3009]], "relaxed_in": "r²SCAN", "starting_structure": "a calculated one from the Alexandria database"}, "ground_state": {"method": "r²SCAN", "program": "dft", "energy_above_hull_meV_per_atom": 18, "magnetic_order": "none"}, "notes_on_the_results": {"notes": ["The free electrons' plasma energy is 7.20 eV (7.5 across c and 6.6 along c). The plasmon is given for light polarised across c, where the crystal conducts best. That polarisation's ε₁ first rises through zero at 1.55 eV, but with an ε₂ of 10 that is too damped to count as a plasmon. The lowest zero that is sharp, or has little loss, is the plasmon at 14.58 eV.", "Up to 8 eV, the mean ε₂ of the transitions between bands has a local peak of 27 at 2.7 eV. For light polarised across c, the ε₂ of the transitions between bands is already over 1 at 0.3 eV, the lowest energy that is looked at, so no onset is given. A clear window, in which it stays under 1 just above the plasmon, is looked for only where the plasmon lies under 5 eV.", "At 633 nm, depending on the polarisation, it reflects 46% across c and 38% along c, a contrast of 7 points by the unrounded values.", "Between 0.5 and 5 eV, a small sphere of it in water absorbs with its most prominent peak at 1.51 eV, where its cross-section for each volume is 18 μm² per μm³ and ε is −4.7 + 7.0i for the polarisation that absorbs most. By 5 eV that cross-section has risen further, to 40. The sphere's plasmon needs ε₁ near −3.5 and a small ε₂.", "From 2.86 eV to 5.04 eV, ε₁ is negative for one polarisation and positive for another, and that is the widest of several such stretches. But to count as hyperbolic it has to be larger in size than ε₂ in both, and no such range is 0.05 eV wide. Within that stretch it comes nearest at 4.07 eV, where ε is −4.9 + 14i across c and 4.8 + 14i along c."]}, "run_times": {"this_property": ["r²SCAN single point with independent-particle optics (10 atoms, 484 k-points, 242-point k-mesh for the optics, 178 bands, k·p interpolation between the k-points): 2.6 min on 4 vCPUs (AMD EPYC)."]}}